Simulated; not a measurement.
{"formula": "AgCu3Ta4O12", "space_group": "Im-3", "property": "Bader charges", "method": {"name": "r²SCAN, with Bader's analysis of the density", "program": "our DFT code", "known_error": "In our tests on over 100 crystals, our DFT code's and VASP's mean charges of an element differed by 0.01 e in the median, and by about 0.3 e at most, in perchlorates, where our DFT code's match a calculation with all the electrons."}, "notes": ["A Bader charge is not an oxidation state: in a salt it's usually smaller, and in an alloy it also counts how the atoms share the space.", "Our own script averages the atoms' charges, and gives any maximum of the density on a bond between two like atoms of a non-metal or metalloid to those atoms.", "The values leave out spin–orbit coupling.", "The remaining notes are on the crystal's structure and ground state.", "r²SCAN binds monovalent Cu in oxides too weakly against divalent Cu and the metal, by about 0.1 eV for each Cu atom in our test against measurement. So it makes Cu₂O unstable against CuO and Cu, though the real one is stable.", "The ground state's two gaps alone don't show whether spin–orbit coupling has inverted the bands.", "r²SCAN puts Cu's and Ag's filled d levels too high, so such a compound's gap is typically 0.8 to 1.5 eV too narrow, and can close."], "structure": {"cell": {"a": 7.625}, "sites": [["Ag", "2a", 0, 0, 0], ["Cu", "6b", 0, 0.5, 0.5], ["Ta", "8c", 0.25, 0.25, 0.25], ["O", "24g", 0, 0.1898, 0.3001]], "relaxed_in": "r²SCAN", "starting_structure": "a calculated one from the Open Quantum Materials Database"}, "values": {"mean_charges_e": {"Ag": 0.7, "Cu": 0.85, "Ta": 2.99, "O": -1.27}, "mean_basin_volumes_Å3": {"Ag": 15.4, "Cu": 11.1, "Ta": 9.1, "O": 11.4}}, "ground_state": {"method": "r²SCAN", "program": "our DFT code", "energy_above_hull_meV_per_atom": 93, "magnetic_order": "none"}, "run_times": {"this_property": ["Our DFT code, r²SCAN single point with Bader charges (20 atoms, 6×6×6 k-mesh): 28 s on 4 vCPUs (AMD EPYC)."]}}